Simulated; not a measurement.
{"formula": "GdPb3", "space_group": "Pm-3m", "property": "altermagnetism and spin splitting", "method": {"name": "r²SCAN", "program": "dft", "known_error": "Its classing of a given order agreed with a second analysis for all 137 antiferromagnets in our tests, so it is as sure as the calculated order and structure."}, "notes": ["The values leave out spin–orbit coupling.", "The remaining notes are on the crystal's structure and ground state.", "r²SCAN can choose the wrong magnetic order in a metal."], "values": {"is_altermagnet": false, "largest_spin_moment_within_a_sphere_μB": 7.18}, "structure": {"cell": {"a": 4.866}, "sites": [["Gd", "1a", 0, 0, 0], ["Pb", "3c", 0, 0.5, 0.5]], "relaxed_in": "r²SCAN", "starting_structure": "a measured one from the Crystallography Open Database"}, "ground_state": {"method": "r²SCAN", "program": "dft", "energy_above_hull_meV_per_atom": 3, "magnetic_order": "antiferromagnetic"}, "notes_on_the_results": {"notes": ["In the calculated order, spins are opposed in 2/3 of the Gd–Gd pairs at 4.87 Å and in 2/3 at 6.88 Å. The real crystal's pattern can be another.", "It isn't an altermagnet, since a translation takes one spin's atoms to the other's, which makes the two spins' bands the same at every k-point. None of the orders that were searched is one."]}}